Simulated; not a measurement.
{"material": "amorphous Hf₀.₉Zr₀.₁O₂ on 4H-SiC", "family": "amorphous insulators on GaN and silicon carbide", "design": {"channel": "4H-SiC", "host": "Hf", "guest": "Zr", "share": 0.1, "nitrogen": 0}, "what": "one periodic stack of amorphous Hf₀.₉Zr₀.₁O₂ and 4H-SiC(0001), with two interfaces", "formula": "Hf28Zr3C120H24O74Si120", "method": "Quenched from the melt with the learned potential PET-MAD, and partly relaxed in r²SCAN with the channel's inner planes held. The barriers use this stack's line-up, HSE06 edges for the channel, and dielectric-dependent PBE0 edges for the vibrating glass. The channel is two mirrored halves, whose backs are capped with hydrogen and face each other across a gap.", "check_against_measurements": {"summary": "Barriers for holes were compared with 18 photoemission values from three groups, mostly of simple oxides on GaN. A change of insulator within one group's values was 0.63 eV off, against 1.03 eV for predicting no change, but among the metal oxides alone it was hardly better than predicting no change. Barriers for electrons failed the same check (1.6 eV off, no better than no change), and oxynitrides, the interface's own dipole and the other properties are unchecked.", "properties": {"barrier for holes": {"bar": "missed, with an error in a change of 0.63 eV, where 0.5 was allowed and predicting no change gives 1.03", "least_change_taken_as_resolved": "0.65 eV"}}, "failed": {"barrier for electrons": "an error in a change of 1.63 eV, against a bar of 0.50 and 1.60 for predicting no change"}}, "known_limit": "Against 12 measured cases on GaN and SiC, ten of this method's conduction edges were within about 0.8 eV, as often high as low. MgO's was about 3 eV too low, and that of an oxide of Al and Ti 1.5 eV too high. So a change in the barrier for electrons between insulators was no better than predicting none.", "caveats": ["By our own rule, a cell is partly crystallised if its cations' strongest Bragg peak is over half a perfect crystal's. Glassy ones have 0.15 to 0.4 of it, and some lie between.", "The hybrid's gaps of these glasses can miss those of real films by about 2 eV either way. Silica's is 9.9 eV against a measured 8.9 (Afanas'ev and Stesmans, 2000), and MgO's barriers on GaN are 2.3 eV for holes and 0.1 for electrons, against a measured 1.2 and 2.8 (Supardan and colleagues, 2019)."], "against_photoemission": "This very pair wasn't compared. In the check's HfO₂ on 4H-SiC, the insulator's conduction edge over the channel's valence edge is 0.23 eV above one group's measured value, and the barrier for holes is 0.57 eV above one group's measured value. This design may miss by another amount.", "quench_ps": 13.8, "partly_crystallised": false, "strongest_bragg_peak_of_the_cations": 0.382, "barriers_ev": {"electrons": 1.444, "holes": 1.544}, "r2scan_gap_at_one_k_point_ev": 1.955, "largest_force_left_ev_angstrom": 0.039, "structure_from_learned_potential": {"lattice_angstrom": [[9.228, 5.328, 0.0], [-9.228, 5.328, 0.0], [0.0, 0.0, 43.515]], "sites_fractional": [["Si", 0.9981, 0.5002, 0.63], ["Si", 0.1629, 0.8291, 0.6282], ["Si", 0.9994, 0.0009, 0.6302], ["Si", 0.1675, 0.3321, 0.6297], ["Si", 0.3316, 0.665, 0.6287], ["Si", 0.3316, 0.1663, 0.629], ["Si", 0.4993, 0.4987, 0.6302], ["Si", 0.6641, 0.8315, 0.6316], ["Si", 0.4984, 0.9976, 0.63], ["Si", 0.6675, 0.333, 0.6303], ["Si", 0.8346, 0.6677, 0.6307], ["Si", 0.8287, 0.1619, 0.6313], ["C", 0.1641, 0.6638, 0.6145], ["C", 0.332, 0.9985, 0.6157], ["C", 0.1659, 0.1663, 0.615], ["C", 0.3332, 0.4982, 0.615], ["C", 0.4998, 0.8326, 0.6156], ["C", 0.5001, 0.3326, 0.6158], ["C", 0.6662, 0.6665, 0.6167], ["C", 0.8303, 0.9978, 0.6163], ["C", 0.6652, 0.1647, 0.6159], ["C", 0.8328, 0.5005, 0.6156], ["C", 0.9986, 0.8339, 0.6152], ["C", 0.9974, 0.3307, 0.6169], ["Si", 0.1658, 0.6658, 0.5715], ["Si", 0.3333, 0.9998, 0.5719], ["Si", 0.1664, 0.1667, 0.5718], ["Si", 0.3333, 0.4994, 0.5718], ["Si", 0.5004, 0.8335, 0.5721], ["Si", 0.5001, 0.3335, 0.5721], ["Si", 0.6666, 0.6669, 0.5725], ["Si", 0.8324, 0.9995, 0.5724], ["Si", 0.6666, 0.1662, 0.5722], ["Si", 0.8333, 0.5003, 0.5721], ["Si", 0.9994, 0.8334, 0.5719], ["Si", 0.9992, 0.3326, 0.5725], ["C", 0.1667, 0.5, 0.5576], ["C", 0.3333, 0.8333, 0.5576], ["C", 0.1667, 1.0, 0.5576], ["C", 0.3333, 0.3333, 0.5576], ["C", 0.5, 0.6667, 0.5576], ["C", 0.5, 0.1667, 0.5576], ["C", 0.6667, 0.5, 0.5576], ["C", 0.8333, 0.8333, 0.5576], ["C", 0.6667, 1.0, 0.5576], ["C", 0.8333, 0.3333, 0.5576], ["C", 0.0, 0.6667, 0.5576], ["C", 0.0, 0.1667, 0.5576], ["Si", 0.1667, 0.5, 0.514], ["Si", 0.3333, 0.8333, 0.514], ["Si", 0.1667, 1.0, 0.514], ["Si", 0.3333, 0.3333, 0.514], ["Si", 0.5, 0.6667, 0.514], ["Si", 0.5, 0.1667, 0.514], ["Si", 0.6667, 0.5, 0.514], ["Si", 0.8333, 0.8333, 0.514], ["Si", 0.6667, 1.0, 0.514], ["Si", 0.8333, 0.3333, 0.514], ["Si", 0.0, 0.6667, 0.514], ["Si", 0.0, 0.1667, 0.514], ["C", 0.1667, 0.6667, 0.4995], ["C", 0.3333, 0.0, 0.4995], ["C", 0.1667, 0.1667, 0.4995], ["C", 0.3333, 0.5, 0.4995], ["C", 0.5, 0.8333, 0.4995], ["C", 0.5, 0.3333, 0.4995], ["C", 0.6667, 0.6667, 0.4995], ["C", 0.8333, 0.0, 0.4995], ["C", 0.6667, 0.1667, 0.4995], ["C", 0.8333, 0.5, 0.4995], ["C", 0.0, 0.8333, 0.4995], ["C", 0.0, 0.3333, 0.4995], ["Si", 0.1667, 0.6667, 0.4562], ["Si", 0.3333, 0.0, 0.4562], ["Si", 0.1667, 0.1667, 0.4562], ["Si", 0.3333, 0.5, 0.4562], ["Si", 0.5, 0.8333, 0.4562], ["Si", 0.5, 0.3333, 0.4562], ["Si", 0.6667, 0.6667, 0.4562], ["Si", 0.8333, 0.0, 0.4562], ["Si", 0.6667, 0.1667, 0.4562], ["Si", 0.8333, 0.5, 0.4562], ["Si", 0.0, 0.8333, 0.4562], ["Si", 0.0, 0.3333, 0.4562], ["C", 1.0, 0.5, 0.4418], ["C", 0.1667, 0.8333, 0.4418], ["C", 0.0, 0.0, 0.4418], ["C", 0.1667, 0.3333, 0.4418], ["C", 0.3333, 0.6667, 0.4418], ["C", 0.3333, 0.1667, 0.4418], ["C", 0.5, 0.5, 0.4418], ["C", 0.6667, 0.8333, 0.4418], ["C", 0.5, 1.0, 0.4418], ["C", 0.6667, 0.3333, 0.4418], ["C", 0.8333, 0.6667, 0.4418], ["C", 0.8333, 0.1667, 0.4418], ["Si", 1.0, 0.5, 0.3983], ["Si", 0.1667, 0.8333, 0.3983], ["Si", 0.0, 0.0, 0.3983], ["Si", 0.1667, 0.3333, 0.3983], ["Si", 0.3333, 0.6667, 0.3983], ["Si", 0.3333, 0.1667, 0.3983], ["Si", 0.5, 0.5, 0.3983], ["Si", 0.6667, 0.8333, 0.3983], ["Si", 0.5, 1.0, 0.3983], ["Si", 0.6667, 0.3333, 0.3983], ["Si", 0.8333, 0.6667, 0.3983], ["Si", 0.8333, 0.1667, 0.3983], ["C", 0.1667, 0.6667, 0.3838], ["C", 0.3333, 0.0, 0.3838], ["C", 0.1667, 0.1667, 0.3838], ["C", 0.3333, 0.5, 0.3838], ["C", 0.5, 0.8333, 0.3838], ["C", 0.5, 0.3333, 0.3838], ["C", 0.6667, 0.6667, 0.3838], ["C", 0.8333, 0.0, 0.3838], ["C", 0.6667, 0.1667, 0.3838], ["C", 0.8333, 0.5, 0.3838], ["C", 0.0, 0.8333, 0.3838], ["C", 0.0, 0.3333, 0.3838], ["H", 0.1667, 0.6667, 0.3592], ["H", 0.3333, 0.0, 0.3592], ["H", 0.1667, 0.1667, 0.3592], ["H", 0.3333, 0.5, 0.3592], ["H", 0.5, 0.8333, 0.3592], ["H", 0.5, 0.3333, 0.3592], ["H", 0.6667, 0.6667, 0.3592], ["H", 0.8333, 0.0, 0.3592], ["H", 0.6667, 0.1667, 0.3592], ["H", 0.8333, 0.5, 0.3592], ["H", 0.0, 0.8333, 0.3592], ["H", 0.0, 0.3333, 0.3592], ["Si", 0.9994, 0.5046, 0.9996], ["Si", 0.1731, 0.8361, 0.9996], ["Si", 0.0026, 0.0041, 0.0084], ["Si", 0.1715, 0.3417, 0.998], ["Si", 0.3345, 0.667, 0.9992], ["Si", 0.3344, 0.1672, 0.9994], ["Si", 0.5013, 0.5023, 0.9992], ["Si", 0.6702, 0.8348, 0.9994], ["Si", 0.5028, 0.0053, 0.9983], ["Si", 0.6689, 0.3353, 0.0], ["Si", 0.8315, 0.6678, 0.001], ["Si", 0.8336, 0.1692, 0.9984], ["C", 0.168, 0.6688, 0.0143], ["C", 0.3356, 0.002, 0.0143], ["C", 0.1696, 0.1722, 0.0137], ["C", 0.3357, 0.5029, 0.0146], ["C", 0.5021, 0.8368, 0.0126], ["C", 0.5006, 0.334, 0.0136], ["C", 0.6667, 0.6684, 0.0148], ["C", 0.8352, 0.004, 0.0147], ["C", 0.6684, 0.1684, 0.0141], ["C", 0.8336, 0.502, 0.0151], ["C", 0.0037, 0.8359, 0.0136], ["C", 0.0011, 0.3361, 0.0126], ["Si", 0.1672, 0.6669, 0.0577], ["Si", 0.3345, 0.0002, 0.0577], ["Si", 0.168, 0.1688, 0.0584], ["Si", 0.3338, 0.5009, 0.0576], ["Si", 0.4999, 0.8337, 0.057], ["Si", 0.5004, 0.3335, 0.0574], ["Si", 0.6656, 0.6662, 0.0579], ["Si", 0.8329, 0.0009, 0.0587], ["Si", 0.6668, 0.167, 0.0575], ["Si", 0.8329, 0.4996, 0.0581], ["Si", 0.0008, 0.833, 0.0585], ["Si", 0.0002, 0.3343, 0.057], ["C", 0.1667, 0.5, 0.0722], ["C", 0.3333, 0.8333, 0.0722], ["C", 0.1667, 1.0, 0.0722], ["C", 0.3333, 0.3333, 0.0722], ["C", 0.5, 0.6667, 0.0722], ["C", 0.5, 0.1667, 0.0722], ["C", 0.6667, 0.5, 0.0722], ["C", 0.8333, 0.8333, 0.0722], ["C", 0.6667, 1.0, 0.0722], ["C", 0.8333, 0.3333, 0.0722], ["C", 0.0, 0.6667, 0.0722], ["C", 0.0, 0.1667, 0.0722], ["Si", 0.1667, 0.5, 0.1157], ["Si", 0.3333, 0.8333, 0.1157], ["Si", 0.1667, 1.0, 0.1157], ["Si", 0.3333, 0.3333, 0.1157], ["Si", 0.5, 0.6667, 0.1157], ["Si", 0.5, 0.1667, 0.1157], ["Si", 0.6667, 0.5, 0.1157], ["Si", 0.8333, 0.8333, 0.1157], ["Si", 0.6667, 1.0, 0.1157], ["Si", 0.8333, 0.3333, 0.1157], ["Si", 0.0, 0.6667, 0.1157], ["Si", 0.0, 0.1667, 0.1157], ["C", 0.1667, 0.6667, 0.1302], ["C", 0.3333, 0.0, 0.1302], ["C", 0.1667, 0.1667, 0.1302], ["C", 0.3333, 0.5, 0.1302], ["C", 0.5, 0.8333, 0.1302], ["C", 0.5, 0.3333, 0.1302], ["C", 0.6667, 0.6667, 0.1302], ["C", 0.8333, 0.0, 0.1302], ["C", 0.6667, 0.1667, 0.1302], ["C", 0.8333, 0.5, 0.1302], ["C", 0.0, 0.8333, 0.1302], ["C", 0.0, 0.3333, 0.1302], ["Si", 0.1667, 0.6667, 0.1736], ["Si", 0.3333, 0.0, 0.1736], ["Si", 0.1667, 0.1667, 0.1736], ["Si", 0.3333, 0.5, 0.1736], ["Si", 0.5, 0.8333, 0.1736], ["Si", 0.5, 0.3333, 0.1736], ["Si", 0.6667, 0.6667, 0.1736], ["Si", 0.8333, 0.0, 0.1736], ["Si", 0.6667, 0.1667, 0.1736], ["Si", 0.8333, 0.5, 0.1736], ["Si", 0.0, 0.8333, 0.1736], ["Si", 0.0, 0.3333, 0.1736], ["C", 1.0, 0.5, 0.1879], ["C", 0.1667, 0.8333, 0.1879], ["C", 0.0, 0.0, 0.1879], ["C", 0.1667, 0.3333, 0.1879], ["C", 0.3333, 0.6667, 0.1879], ["C", 0.3333, 0.1667, 0.1879], ["C", 0.5, 0.5, 0.1879], ["C", 0.6667, 0.8333, 0.1879], ["C", 0.5, 1.0, 0.1879], ["C", 0.6667, 0.3333, 0.1879], ["C", 0.8333, 0.6667, 0.1879], ["C", 0.8333, 0.1667, 0.1879], ["Si", 1.0, 0.5, 0.2314], ["Si", 0.1667, 0.8333, 0.2314], ["Si", 0.0, 0.0, 0.2314], ["Si", 0.1667, 0.3333, 0.2314], ["Si", 0.3333, 0.6667, 0.2314], ["Si", 0.3333, 0.1667, 0.2314], ["Si", 0.5, 0.5, 0.2314], ["Si", 0.6667, 0.8333, 0.2314], ["Si", 0.5, 1.0, 0.2314], ["Si", 0.6667, 0.3333, 0.2314], ["Si", 0.8333, 0.6667, 0.2314], ["Si", 0.8333, 0.1667, 0.2314], ["C", 0.1667, 0.6667, 0.2459], ["C", 0.3333, 0.0, 0.2459], ["C", 0.1667, 0.1667, 0.2459], ["C", 0.3333, 0.5, 0.2459], ["C", 0.5, 0.8333, 0.2459], ["C", 0.5, 0.3333, 0.2459], ["C", 0.6667, 0.6667, 0.2459], ["C", 0.8333, 0.0, 0.2459], ["C", 0.6667, 0.1667, 0.2459], ["C", 0.8333, 0.5, 0.2459], ["C", 0.0, 0.8333, 0.2459], ["C", 0.0, 0.3333, 0.2459], ["H", 0.1667, 0.6667, 0.2705], ["H", 0.3333, 0.0, 0.2705], ["H", 0.1667, 0.1667, 0.2705], ["H", 0.3333, 0.5, 0.2705], ["H", 0.5, 0.8333, 0.2705], ["H", 0.5, 0.3333, 0.2705], ["H", 0.6667, 0.6667, 0.2705], ["H", 0.8333, 0.0, 0.2705], ["H", 0.6667, 0.1667, 0.2705], ["H", 0.8333, 0.5, 0.2705], ["H", 0.0, 0.8333, 0.2705], ["H", 0.0, 0.3333, 0.2705], ["O", 0.1092, 0.2652, 0.8405], ["O", 0.8207, 0.3599, 0.9081], ["Hf", 0.2253, 0.1968, 0.8056], ["Hf", 0.5711, 0.9214, 0.8179], ["O", 0.9915, 0.6395, 0.9083], ["Hf", 0.8512, 0.8776, 0.7649], ["O", 0.1915, 0.3542, 0.9613], ["O", 0.0222, 0.1149, 0.9216], ["O", 0.3159, 0.5618, 0.842], ["O", 0.1663, 0.5881, 0.7806], ["O", 0.0009, 0.3336, 0.7131], ["O", 0.4279, 0.937, 0.7252], ["O", 0.8365, 0.0015, 0.7279], ["O", 0.9987, 0.5039, 0.6684], ["Hf", 0.8173, 0.336, 0.6994], ["O", 0.996, 0.5219, 0.962], ["O", 0.6549, 0.8297, 0.6701], ["O", 0.6803, 0.3336, 0.6675], ["O", 0.0021, 0.015, 0.6673], ["O", 0.204, 0.0084, 0.8962], ["Zr", 0.005, 0.145, 0.7015], ["Hf", 0.8171, 0.965, 0.9273], ["O", 0.5373, 0.4802, 0.844], ["Hf", 0.4711, 0.1081, 0.7591], ["Hf", 0.8059, 0.5186, 0.9338], ["O", 0.3013, 0.4079, 0.7945], ["O", 0.9459, 0.0082, 0.8612], ["O", 0.0673, 0.5734, 0.8388], ["Hf", 0.3845, 0.6989, 0.8767], ["O", 0.8001, 0.7277, 0.7265], ["Hf", 0.351, 0.4678, 0.9299], ["O", 0.601, 0.0722, 0.7867], ["O", 0.6825, 0.1645, 0.7235], ["O", 0.5867, 0.7571, 0.8459], ["O", 0.8459, 0.676, 0.6683], ["Hf", 0.7488, 0.5355, 0.7612], ["Hf", 0.6889, 0.6764, 0.8748], ["O", 0.8643, 0.514, 0.7243], ["O", 0.8511, 0.6766, 0.8515], ["O", 0.8086, 0.7987, 0.9074], ["Hf", 0.6286, 0.9751, 0.7034], ["O", 0.8655, 0.5078, 0.7955], ["Hf", 0.1666, 0.6599, 0.9326], ["Hf", 0.1358, 0.4498, 0.8156], ["O", 0.3363, 0.1417, 0.7817], ["O", 0.9532, 0.7619, 0.7728], ["Hf", 0.5141, 0.3086, 0.8684], ["O", 0.55, 0.7893, 0.728], ["Hf", 0.3374, 0.7415, 0.7529], ["O", 0.0245, 0.0618, 0.7896], ["O", 0.5027, 0.6412, 0.902], ["O", 0.4032, 0.8579, 0.8473], ["Hf", 0.3772, 0.3305, 0.7038], ["Hf", 0.3067, 0.9763, 0.8576], ["Hf", 0.3296, 0.0179, 0.932], ["O", 0.6966, 0.8508, 0.9633], ["Hf", 0.9048, 0.0941, 0.8258], ["O", 0.1737, 0.3335, 0.6678], ["Hf", 0.3099, 0.9911, 0.6949], ["O", 0.495, 0.1424, 0.8412], ["O", 0.8328, 0.6671, 0.9642], ["O", 0.5017, 0.0254, 0.9603], ["O", 0.2872, 0.1692, 0.8483], ["O", 0.6921, 0.0211, 0.906], ["O", 0.3295, 0.165, 0.6671], ["O", 0.7544, 0.9252, 0.7985], ["O", 0.6823, 0.3392, 0.962], ["O", 0.4995, 0.5011, 0.962], ["O", 0.6639, 0.6473, 0.7824], ["Hf", 0.7325, 0.2789, 0.8095], ["O", 0.2862, 0.8665, 0.7758], ["O", 0.4206, 0.1766, 0.7198], ["O", 0.3379, 0.3239, 0.8992], ["O", 0.1492, 0.8704, 0.8298], ["O", 0.4605, 0.7405, 0.7893], ["O", 0.7227, 0.3656, 0.8499], ["O", 0.1261, 0.9065, 0.7178], ["O", 0.5011, 0.1617, 0.906], ["O", 0.1873, 0.8379, 0.9613], ["O", 0.1854, 0.2131, 0.7231], ["O", 0.7287, 0.1, 0.839], ["Hf", 0.0802, 0.7157, 0.7984], ["Hf", 0.9929, 0.7117, 0.7021], ["O", 0.4922, 0.9915, 0.6683], ["O", 0.3554, 0.5177, 0.7169], ["O", 0.2236, 0.5441, 0.9054], ["O", 0.9285, 0.2896, 0.8043], ["Hf", 0.1292, 0.1472, 0.8831], ["Hf", 0.4903, 0.5851, 0.8111], ["Hf", 0.1864, 0.5122, 0.6958], ["O", 0.4995, 0.4955, 0.6683], ["O", 0.8175, 0.1532, 0.9611], ["O", 0.5668, 0.4677, 0.7266], ["O", 0.3099, 0.8311, 0.9042], ["Hf", 0.6847, 0.1761, 0.9281], ["O", 0.3191, 0.1507, 0.9623], ["O", 0.1589, 0.8233, 0.666], ["O", 0.8169, 0.1517, 0.6702], ["Zr", 0.6012, 0.6539, 0.7052], ["O", 0.6722, 0.4939, 0.8978], ["Zr", 0.9008, 0.5384, 0.8663], ["O", 0.1704, 0.6659, 0.7192], ["O", 0.6263, 0.3183, 0.7733], ["O", 0.3231, 0.6572, 0.6655], ["O", 0.3205, 0.6558, 0.9616]]}, "structure_after_r2scan": {"lattice_angstrom": [[9.228, 5.328, 0.0], [-9.228, 5.328, 0.0], [0.0, 0.0, 43.515]], "sites_fractional": [["Si", 0.9975, 0.4993, 0.6299], ["Si", 0.162, 0.8279, 0.6282], ["Si", 0.9988, 0.9996, 0.6302], ["Si", 0.1669, 0.3309, 0.6296], ["Si", 0.3306, 0.6637, 0.6288], ["Si", 0.3309, 0.1651, 0.6291], ["Si", 0.4985, 0.4974, 0.6301], ["Si", 0.6634, 0.8305, 0.6314], ["Si", 0.4975, 0.9964, 0.6299], ["Si", 0.6669, 0.3318, 0.6303], ["Si", 0.8334, 0.6664, 0.6307], ["Si", 0.8281, 0.1606, 0.6311], ["C", 0.1637, 0.6632, 0.6145], ["C", 0.3312, 0.9974, 0.6158], ["C", 0.1654, 0.1652, 0.615], ["C", 0.3327, 0.4974, 0.6151], ["C", 0.4989, 0.8314, 0.6157], ["C", 0.4994, 0.3315, 0.6159], ["C", 0.6654, 0.6654, 0.6167], ["C", 0.83, 0.9967, 0.6163], ["C", 0.6645, 0.1636, 0.6159], ["C", 0.832, 0.4995, 0.6156], ["C", 0.9979, 0.8327, 0.6153], ["C", 0.9969, 0.3299, 0.6169], ["Si", 0.1657, 0.6657, 0.5716], ["Si", 0.3331, 0.9996, 0.572], ["Si", 0.1664, 0.1665, 0.5719], ["Si", 0.3333, 0.4993, 0.5719], ["Si", 0.5002, 0.8332, 0.5722], ["Si", 0.5, 0.3332, 0.5722], ["Si", 0.6665, 0.6667, 0.5726], ["Si", 0.8323, 0.9992, 0.5725], ["Si", 0.6664, 0.1659, 0.5723], ["Si", 0.8332, 0.5001, 0.5722], ["Si", 0.9993, 0.8332, 0.572], ["Si", 0.9991, 0.3325, 0.5726], ["C", 0.1667, 0.5, 0.5576], ["C", 0.3333, 0.8333, 0.5576], ["C", 0.1667, 1.0, 0.5576], ["C", 0.3333, 0.3333, 0.5576], ["C", 0.5, 0.6667, 0.5576], ["C", 0.5, 0.1667, 0.5576], ["C", 0.6667, 0.5, 0.5576], ["C", 0.8333, 0.8333, 0.5576], ["C", 0.6667, 1.0, 0.5576], ["C", 0.8333, 0.3333, 0.5576], ["C", 0.0, 0.6667, 0.5576], ["C", 0.0, 0.1667, 0.5576], ["Si", 0.1667, 0.5, 0.514], ["Si", 0.3333, 0.8333, 0.514], ["Si", 0.1667, 1.0, 0.514], ["Si", 0.3333, 0.3333, 0.514], ["Si", 0.5, 0.6667, 0.514], ["Si", 0.5, 0.1667, 0.514], ["Si", 0.6667, 0.5, 0.514], ["Si", 0.8333, 0.8333, 0.514], ["Si", 0.6667, 1.0, 0.514], ["Si", 0.8333, 0.3333, 0.514], ["Si", 0.0, 0.6667, 0.514], ["Si", 0.0, 0.1667, 0.514], ["C", 0.1667, 0.6667, 0.4995], ["C", 0.3333, 0.0, 0.4995], ["C", 0.1667, 0.1667, 0.4995], ["C", 0.3333, 0.5, 0.4995], ["C", 0.5, 0.8333, 0.4995], ["C", 0.5, 0.3333, 0.4995], ["C", 0.6667, 0.6667, 0.4995], ["C", 0.8333, 0.0, 0.4995], ["C", 0.6667, 0.1667, 0.4995], ["C", 0.8333, 0.5, 0.4995], ["C", 0.0, 0.8333, 0.4995], ["C", 0.0, 0.3333, 0.4995], ["Si", 0.1667, 0.6667, 0.4562], ["Si", 0.3333, 0.0, 0.4562], ["Si", 0.1667, 0.1667, 0.4562], ["Si", 0.3333, 0.5, 0.4562], ["Si", 0.5, 0.8333, 0.4562], ["Si", 0.5, 0.3333, 0.4562], ["Si", 0.6667, 0.6667, 0.4562], ["Si", 0.8333, 0.0, 0.4562], ["Si", 0.6667, 0.1667, 0.4562], ["Si", 0.8333, 0.5, 0.4562], ["Si", 0.0, 0.8333, 0.4562], ["Si", 0.0, 0.3333, 0.4562], ["C", 1.0, 0.5, 0.4418], ["C", 0.1667, 0.8333, 0.4418], ["C", 0.0, 0.0, 0.4418], ["C", 0.1667, 0.3333, 0.4418], ["C", 0.3333, 0.6667, 0.4418], ["C", 0.3333, 0.1667, 0.4418], ["C", 0.5, 0.5, 0.4418], ["C", 0.6667, 0.8333, 0.4418], ["C", 0.5, 1.0, 0.4418], ["C", 0.6667, 0.3333, 0.4418], ["C", 0.8333, 0.6667, 0.4418], ["C", 0.8333, 0.1667, 0.4418], ["Si", 1.0, 0.5, 0.3983], ["Si", 0.1667, 0.8333, 0.3983], ["Si", 0.0, 0.0, 0.3983], ["Si", 0.1667, 0.3333, 0.3983], ["Si", 0.3333, 0.6667, 0.3983], ["Si", 0.3333, 0.1667, 0.3983], ["Si", 0.5, 0.5, 0.3983], ["Si", 0.6667, 0.8333, 0.3983], ["Si", 0.5, 1.0, 0.3983], ["Si", 0.6667, 0.3333, 0.3983], ["Si", 0.8333, 0.6667, 0.3983], ["Si", 0.8333, 0.1667, 0.3983], ["C", 0.1667, 0.6667, 0.3838], ["C", 0.3333, 0.0, 0.3838], ["C", 0.1667, 0.1667, 0.3838], ["C", 0.3333, 0.5, 0.3838], ["C", 0.5, 0.8333, 0.3838], ["C", 0.5, 0.3333, 0.3838], ["C", 0.6667, 0.6667, 0.3838], ["C", 0.8333, 0.0, 0.3838], ["C", 0.6667, 0.1667, 0.3838], ["C", 0.8333, 0.5, 0.3838], ["C", 0.0, 0.8333, 0.3838], ["C", 0.0, 0.3333, 0.3838], ["H", 0.1667, 0.6667, 0.3592], ["H", 0.3333, 0.0, 0.3592], ["H", 0.1667, 0.1667, 0.3592], ["H", 0.3333, 0.5, 0.3592], ["H", 0.5, 0.8333, 0.3592], ["H", 0.5, 0.3333, 0.3592], ["H", 0.6667, 0.6667, 0.3592], ["H", 0.8333, 0.0, 0.3592], ["H", 0.6667, 0.1667, 0.3592], ["H", 0.8333, 0.5, 0.3592], ["H", 0.0, 0.8333, 0.3592], ["H", 0.0, 0.3333, 0.3592], ["Si", 0.9989, 0.5034, 0.9995], ["Si", 0.1726, 0.8348, 0.9996], ["Si", 0.002, 0.0031, 0.0073], ["Si", 0.1701, 0.3398, 0.9982], ["Si", 0.3338, 0.6654, 0.999], ["Si", 0.3337, 0.1662, 0.9995], ["Si", 0.501, 0.5012, 0.9992], ["Si", 0.6709, 0.8343, 0.9989], ["Si", 0.5026, 0.0043, 0.9983], ["Si", 0.6688, 0.3347, 0.9999], ["Si", 0.8313, 0.6666, 0.0009], ["Si", 0.8335, 0.1686, 0.9984], ["C", 0.1678, 0.6677, 0.0142], ["C", 0.3354, 0.0011, 0.0143], ["C", 0.1688, 0.1709, 0.0139], ["C", 0.3355, 0.5019, 0.0146], ["C", 0.5021, 0.8356, 0.0123], ["C", 0.5006, 0.3334, 0.0135], ["C", 0.6666, 0.6678, 0.0146], ["C", 0.8351, 0.0032, 0.0146], ["C", 0.6681, 0.1678, 0.0141], ["C", 0.8333, 0.5011, 0.0151], ["C", 0.0034, 0.8351, 0.0136], ["C", 0.0007, 0.3355, 0.0127], ["Si", 0.1672, 0.6667, 0.0575], ["Si", 0.3344, 1.0, 0.0576], ["Si", 0.1675, 0.1682, 0.0583], ["Si", 0.3337, 0.5007, 0.0575], ["Si", 0.5, 0.8333, 0.0567], ["Si", 0.5003, 0.3332, 0.0572], ["Si", 0.6655, 0.6661, 0.0576], ["Si", 0.8331, 0.0008, 0.0584], ["Si", 0.6668, 0.167, 0.0574], ["Si", 0.8327, 0.4994, 0.0579], ["Si", 0.0007, 0.8331, 0.0584], ["Si", 0.0, 0.3341, 0.0569], ["C", 0.1667, 0.5, 0.0722], ["C", 0.3333, 0.8333, 0.0722], ["C", 0.1667, 1.0, 0.0722], ["C", 0.3333, 0.3333, 0.0722], ["C", 0.5, 0.6667, 0.0722], ["C", 0.5, 0.1667, 0.0722], ["C", 0.6667, 0.5, 0.0722], ["C", 0.8333, 0.8333, 0.0722], ["C", 0.6667, 1.0, 0.0722], ["C", 0.8333, 0.3333, 0.0722], ["C", 0.0, 0.6667, 0.0722], ["C", 0.0, 0.1667, 0.0722], ["Si", 0.1667, 0.5, 0.1157], ["Si", 0.3333, 0.8333, 0.1157], ["Si", 0.1667, 1.0, 0.1157], ["Si", 0.3333, 0.3333, 0.1157], ["Si", 0.5, 0.6667, 0.1157], ["Si", 0.5, 0.1667, 0.1157], ["Si", 0.6667, 0.5, 0.1157], ["Si", 0.8333, 0.8333, 0.1157], ["Si", 0.6667, 1.0, 0.1157], ["Si", 0.8333, 0.3333, 0.1157], ["Si", 0.0, 0.6667, 0.1157], ["Si", 0.0, 0.1667, 0.1157], ["C", 0.1667, 0.6667, 0.1302], ["C", 0.3333, 0.0, 0.1302], ["C", 0.1667, 0.1667, 0.1302], ["C", 0.3333, 0.5, 0.1302], ["C", 0.5, 0.8333, 0.1302], ["C", 0.5, 0.3333, 0.1302], ["C", 0.6667, 0.6667, 0.1302], ["C", 0.8333, 0.0, 0.1302], ["C", 0.6667, 0.1667, 0.1302], ["C", 0.8333, 0.5, 0.1302], ["C", 0.0, 0.8333, 0.1302], ["C", 0.0, 0.3333, 0.1302], ["Si", 0.1667, 0.6667, 0.1736], ["Si", 0.3333, 0.0, 0.1736], ["Si", 0.1667, 0.1667, 0.1736], ["Si", 0.3333, 0.5, 0.1736], ["Si", 0.5, 0.8333, 0.1736], ["Si", 0.5, 0.3333, 0.1736], ["Si", 0.6667, 0.6667, 0.1736], ["Si", 0.8333, 0.0, 0.1736], ["Si", 0.6667, 0.1667, 0.1736], ["Si", 0.8333, 0.5, 0.1736], ["Si", 0.0, 0.8333, 0.1736], ["Si", 0.0, 0.3333, 0.1736], ["C", 1.0, 0.5, 0.1879], ["C", 0.1667, 0.8333, 0.1879], ["C", 0.0, 0.0, 0.1879], ["C", 0.1667, 0.3333, 0.1879], ["C", 0.3333, 0.6667, 0.1879], ["C", 0.3333, 0.1667, 0.1879], ["C", 0.5, 0.5, 0.1879], ["C", 0.6667, 0.8333, 0.1879], ["C", 0.5, 1.0, 0.1879], ["C", 0.6667, 0.3333, 0.1879], ["C", 0.8333, 0.6667, 0.1879], ["C", 0.8333, 0.1667, 0.1879], ["Si", 1.0, 0.5, 0.2314], ["Si", 0.1667, 0.8333, 0.2314], ["Si", 0.0, 0.0, 0.2314], ["Si", 0.1667, 0.3333, 0.2314], ["Si", 0.3333, 0.6667, 0.2314], ["Si", 0.3333, 0.1667, 0.2314], ["Si", 0.5, 0.5, 0.2314], ["Si", 0.6667, 0.8333, 0.2314], ["Si", 0.5, 1.0, 0.2314], ["Si", 0.6667, 0.3333, 0.2314], ["Si", 0.8333, 0.6667, 0.2314], ["Si", 0.8333, 0.1667, 0.2314], ["C", 0.1667, 0.6667, 0.2459], ["C", 0.3333, 0.0, 0.2459], ["C", 0.1667, 0.1667, 0.2459], ["C", 0.3333, 0.5, 0.2459], ["C", 0.5, 0.8333, 0.2459], ["C", 0.5, 0.3333, 0.2459], ["C", 0.6667, 0.6667, 0.2459], ["C", 0.8333, 0.0, 0.2459], ["C", 0.6667, 0.1667, 0.2459], ["C", 0.8333, 0.5, 0.2459], ["C", 0.0, 0.8333, 0.2459], ["C", 0.0, 0.3333, 0.2459], ["H", 0.1667, 0.6667, 0.2705], ["H", 0.3333, 0.0, 0.2705], ["H", 0.1667, 0.1667, 0.2705], ["H", 0.3333, 0.5, 0.2705], ["H", 0.5, 0.8333, 0.2705], ["H", 0.5, 0.3333, 0.2705], ["H", 0.6667, 0.6667, 0.2705], ["H", 0.8333, 0.0, 0.2705], ["H", 0.6667, 0.1667, 0.2705], ["H", 0.8333, 0.5, 0.2705], ["H", 0.0, 0.8333, 0.2705], ["H", 0.0, 0.3333, 0.2705], ["O", 0.1053, 0.2539, 0.8412], ["O", 0.8194, 0.3554, 0.9079], ["Hf", 0.2222, 0.188, 0.8072], ["Hf", 0.5666, 0.914, 0.8177], ["O", 0.9884, 0.6329, 0.9078], ["Hf", 0.8507, 0.8725, 0.7658], ["O", 0.187, 0.3502, 0.9615], ["O", 0.0231, 0.0949, 0.925], ["O", 0.3103, 0.5496, 0.8422], ["O", 0.1658, 0.5799, 0.7808], ["O", 0.9995, 0.3298, 0.7129], ["O", 0.4253, 0.9323, 0.7253], ["O", 0.8388, 0.9979, 0.729], ["O", 0.9976, 0.5023, 0.6684], ["Hf", 0.8165, 0.3325, 0.6991], ["O", 0.9945, 0.5202, 0.9619], ["O", 0.654, 0.8283, 0.6699], ["O", 0.6795, 0.3313, 0.6674], ["O", 0.0012, 0.0116, 0.6673], ["O", 0.1985, 0.9986, 0.8974], ["Zr", 0.0025, 0.1406, 0.7015], ["Hf", 0.8157, 0.9511, 0.9253], ["O", 0.5291, 0.4664, 0.844], ["Hf", 0.468, 0.1037, 0.7594], ["Hf", 0.8024, 0.5173, 0.9334], ["O", 0.2966, 0.3976, 0.7947], ["O", 0.9298, 0.0062, 0.8661], ["O", 0.0616, 0.5605, 0.8388], ["Hf", 0.3793, 0.6885, 0.8762], ["O", 0.8002, 0.724, 0.7268], ["Hf", 0.3468, 0.4645, 0.9306], ["O", 0.598, 0.0645, 0.7863], ["O", 0.6813, 0.1606, 0.7231], ["O", 0.5805, 0.7458, 0.8459], ["O", 0.842, 0.6734, 0.6683], ["Hf", 0.7477, 0.5296, 0.7611], ["Hf", 0.6797, 0.6602, 0.8744], ["O", 0.8625, 0.5102, 0.724], ["O", 0.8437, 0.6621, 0.8512], ["O", 0.7998, 0.776, 0.908], ["Hf", 0.6247, 0.971, 0.7031], ["O", 0.8655, 0.4969, 0.7945], ["Hf", 0.1633, 0.6565, 0.9323], ["Hf", 0.1318, 0.4394, 0.8153], ["O", 0.3375, 0.1376, 0.7836], ["O", 0.9492, 0.7521, 0.7733], ["Hf", 0.5121, 0.2946, 0.8679], ["O", 0.5497, 0.7855, 0.7278], ["Hf", 0.3356, 0.7349, 0.7528], ["O", 0.0223, 0.0487, 0.7916], ["O", 0.498, 0.6324, 0.902], ["O", 0.3952, 0.8435, 0.8464], ["Hf", 0.3762, 0.3273, 0.7036], ["Hf", 0.2996, 0.9608, 0.859], ["Hf", 0.3292, 0.0165, 0.9327], ["O", 0.6995, 0.8505, 0.9627], ["Hf", 0.9004, 0.084, 0.8275], ["O", 0.172, 0.3308, 0.6677], ["Hf", 0.3082, 0.9875, 0.695], ["O", 0.4869, 0.1241, 0.8422], ["O", 0.8345, 0.6659, 0.9641], ["O", 0.5016, 0.0232, 0.9604], ["O", 0.281, 0.1553, 0.85], ["O", 0.6921, 0.0165, 0.9061], ["O", 0.3289, 0.1625, 0.6672], ["O", 0.7513, 0.9162, 0.7995], ["O", 0.6827, 0.3385, 0.9619], ["O", 0.4989, 0.4992, 0.9619], ["O", 0.6594, 0.6367, 0.7826], ["Hf", 0.7346, 0.2711, 0.8081], ["O", 0.2827, 0.8582, 0.7761], ["O", 0.416, 0.1717, 0.7204], ["O", 0.3257, 0.3156, 0.9007], ["O", 0.1427, 0.8567, 0.8308], ["O", 0.4582, 0.7321, 0.7892], ["O", 0.717, 0.3544, 0.8485], ["O", 0.1251, 0.9015, 0.7183], ["O", 0.5004, 0.158, 0.9065], ["O", 0.1875, 0.8354, 0.9613], ["O", 0.1837, 0.2092, 0.7227], ["O", 0.7245, 0.0929, 0.8386], ["Hf", 0.0786, 0.7071, 0.7984], ["Hf", 0.9907, 0.7081, 0.7019], ["O", 0.4906, 0.9895, 0.6682], ["O", 0.3543, 0.5139, 0.7167], ["O", 0.2195, 0.5386, 0.9057], ["O", 0.9274, 0.2764, 0.8038], ["Hf", 0.1273, 0.1392, 0.8854], ["Hf", 0.4854, 0.5751, 0.8109], ["Hf", 0.1851, 0.5079, 0.6957], ["O", 0.4985, 0.4932, 0.6682], ["O", 0.8179, 0.154, 0.9613], ["O", 0.5669, 0.4646, 0.7262], ["O", 0.3071, 0.8267, 0.9037], ["Hf", 0.6862, 0.1713, 0.9284], ["O", 0.3184, 0.1495, 0.9625], ["O", 0.1572, 0.8211, 0.666], ["O", 0.8166, 0.1499, 0.67], ["Zr", 0.6033, 0.6513, 0.7049], ["O", 0.6655, 0.48, 0.8972], ["Zr", 0.8951, 0.5255, 0.8664], ["O", 0.1693, 0.6611, 0.7195], ["O", 0.6251, 0.3119, 0.7729], ["O", 0.3207, 0.6543, 0.6656], ["O", 0.3181, 0.6518, 0.9614]]}, "definitions": "The barrier for holes is the channel's valence edge less the insulator's, and that for electrons is the insulator's conduction edge less the channel's. By our own rule, the glass's valence edge passes over one filled level for every 20 anions, which in oxides usually puts it 0.2 to 0.7 eV under the highest, and with nitrogen can put it further. Its conduction edge passes over up to as many empty levels that are spread over fewer than ten atoms.", "run_times": ["r²SCAN and HSE06 on the channel's crystal (8 atoms): 8 s on 16 vCPUs (Intel Xeon).", "melt, quench and vibrations of the glass with PET-MAD, 6 runs (99 atoms): 1,699 to 2,197 s each on 4 vCPUs (AMD EPYC).", "r²SCAN relaxation of the glass in the DFT code, 6 runs (99 atoms): 256 to 1,039 s each on 16 vCPUs (AMD EPYC, Intel Xeon).", "levels of the glass in the DFT code, once with HSE06 and twice with dielectric-dependent PBE0, 6 runs (99 atoms): 452 to 1,726 s each on 16 vCPUs (AMD EPYC, Intel Xeon).", "melt and quench of the insulator on the channel with PET-MAD, 10 runs (273 atoms): 716 to 1,701 s each on 16 vCPUs (AMD EPYC, Intel Xeon).", "r²SCAN relaxation of the stack in the DFT code, 10 runs (369 atoms): 267 to 666 s each on 16 vCPUs (AMD EPYC, Intel Xeon)."]}